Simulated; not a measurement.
{"formula": "Ti4FeCo", "space_group": "P4/mmm", "property": "relaxed structure and formation energy", "method": {"name": "r²SCAN", "program": "dft", "known_error": "On magnetic metals in our tests, it missed measured formation enthalpies by 0.08 eV per atom and volumes by 2% on average. Its competing phases and elements may have used any of our builds. Put on one zero, their energies agreed within 0.13 meV per atom in nine of ten, but about one magnetic run in fifty ended in another state."}, "notes": ["A learned potential took the relaxation's first steps, and DFT finished it. No distortion of lower symmetry was looked for, except any that an order of spins or orbitals brings, so the crystal may be unstable against one.", "The hull is built from a list of measured and predicted phases of these elements, in the same method. Most of those were relaxed by a learned potential and then loosely by DFT, which in a few left the potential's cell as it was.", "In our tests the cohesive energies of 22 transition metals missed by 0.4 eV per atom on average, and a compound carries its elements' errors in proportion.", "The states at the Fermi level are averaged over about 0.1 eV.", "A label such as Ti1 counts that element's sites, in the structure's order.", "The formation energy is relative to ω-Ti (lower in r²SCAN than its usual form), ferromagnetic bcc Fe and ferromagnetic fcc Co (lower in r²SCAN than its usual form).", "Our list of phases has no other structure of this formula, so none was compared.", "r²SCAN puts the magnetic metals Cr, Fe and Co too low in energy beside many of their compounds, so one that has been made can seem unstable, most of all where that element is among its competing phases. In our tests, the formation energies of CoSb, Co₂P, Zr₂Co, HfCo₂, FeGe, FeSi and Cr₃Si lay about 0.1 to 0.2 eV per atom above measured ones, but those of Pt's alloys with Cr or Fe (CrPt₃, FePt, FePt₃ and Fe₃Pt) lay about as far below.", "r²SCAN can give a metal moments that are too large, or that the real one lacks, and can choose the wrong order."], "values": {"formation_energy_eV_per_atom": -0.169, "energy_above_hull_meV_per_atom": 46, "cohesive_energy_eV_per_atom": 4.86, "band_gap_eV": 0.0, "states_at_fermi_level_per_eV_per_atom": 0.94, "unenhanced_sommerfeld_coefficient_mJ_per_K2_per_mol_of_atoms": 2.23, "density_g_per_cm3": 5.88, "volume_Å3_per_atom": 14.41, "magnetic_order": "ferromagnetic", "kind_of_order_is_decided_in_this_method": true, "net_moment_μB_per_formula_unit": 1.14, "dimensions_of_bonding": 3, "is_polar": false, "nearest_neighbours_Å": {"Ti–Fe": 2.57, "Ti–Co": 2.59}, "neighbours": {"Ti1": "4 Co at 2.59 Å and 9 Ti (4 at 2.83, 1 at 2.97 and 4 at 3.00 Å)", "Ti2": "4 Fe at 2.57 Å and 9 Ti (4 at 2.83, 1 at 2.90 and 4 at 3.00 Å)", "Fe": "8 Ti at 2.57 Å and 4 Fe at 3.00 Å", "Co": "8 Ti at 2.59 Å and 4 Co at 3.00 Å"}, "lowest_mixture_of_other_formulas": [{"formula": "Ti2FeCo", "space_group": "Fm-3m", "share_of_atoms": 0.667, "formation_energy_eV_per_atom": -0.324, "structure_is_from": "the Materials Project"}, {"formula": "Ti", "share_of_atoms": 0.333}], "energy_above_that_mixture_meV_per_atom": 46}, "structure": {"cell": {"a": 2.998, "c": 9.619}, "sites": [["Ti", "2g", 0, 0, 0.3454], ["Ti", "2h", 0.5, 0.5, 0.1508], ["Fe", "1a", 0, 0, 0], ["Co", "1d", 0.5, 0.5, 0.5]], "relaxed_in": "r²SCAN", "before_relaxation": {"source": "a calculated one from the Alexandria database", "space_group": "P4/mmm", "cell": {"a": 2.987, "c": 9.556}, "sites": [["Ti", "2g", 0, 0, 0.3444], ["Ti", "2h", 0.5, 0.5, 0.1532], ["Fe", "1a", 0, 0, 0], ["Co", "1d", 0.5, 0.5, 0.5]]}}, "notes_on_the_results": {"notes": ["The relaxed crystal is itself among the listed phases, one from Alexandria."]}, "run_times": {"relaxation_and_ground_state": ["The learned potential PET-OMat, first guess at the structure, which DFT may not use (6 atoms): 10 s on 4 vCPUs (AMD EPYC).", "r²SCAN single point, 17 runs: from 8 s (6 atoms, 392 k-points, light settings) to 58 s (12 atoms, 216 k-points, spin-polarised, light settings) on 4 vCPUs (AMD EPYC), summing to 8.2 min.", "r²SCAN single point, 7 runs (spin-polarised): from 17 s (24 atoms, 98 k-points, light settings) to 53 s (24 atoms, 288 k-points) on 16 vCPUs (AMD EPYC), summing to 3.8 min.", "r²SCAN relaxation, 6 runs (spin-polarised): from 17 s (6 atoms, 486 k-points, 8 steps) to 92 s (24 atoms, 140 k-points, 6 steps) on 16 vCPUs (AMD EPYC), summing to 4.0 min.", "r²SCAN single point, 2 runs (6 atoms, spin-polarised, light settings): 24 s (384 k-points) and 33 s (324 k-points) on 4 vCPUs (AMD EPYC).", "r²SCAN single point with band energies (6 atoms, 1,152 k-points, bands at 247 k-points, spin-polarised): 16 s on 16 vCPUs (AMD EPYC).", "Together these used 2.8 vCPU-hours."]}}